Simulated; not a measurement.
{"material": "VB on GaAs(110)", "family": "metallic compounds on III–V and II–VI semiconductors", "design": {"semiconductor": "GaAs", "face": "(110)", "contact": "VB"}, "name": "VB on GaAs(110)", "semiconductor": "GaAs", "semiconductor_face": "(110)", "contact": "VB", "contact_structure": "relaxed from COD 2107291", "contact_space_group": "Cmcm", "spin": "none, so any magnetic order is left out", "terminating_element": null, "segregated_element": null, "method": "Periodic cells of alternating semiconductor and contact, each with two interfaces and its own orientation of the contact, which takes the strain. The learned potential PET-MAD chose each cell's endings and arrangement. Our DFT code then relaxed all but the semiconductor's middle in r²SCAN (PAW, 480 eV). A barrier joins r²SCAN's Fermi level to the bulk's HSE06 band edges through the electrostatic potential in that middle, with spin–orbit coupling in the valence edge. It and the interface energy are means of the cell's two interfaces. The interface energy is against the bulk semiconductor and the strained contact, whose strain energy is the learned potential's, at the chemical potentials given, which are in the middle of any range that is left free, and against the pure element for any added atoms. That with no reservoir has each cell at the potentials that favour it least, of those that the two crystals allow. A relaxation has settled once its forces are under 0.12 eV/Å and the next step promises under 0.03 eV, or once they are under 0.35 eV/Å and two steps have gained under 0.03 eV.", "check_against_measurements": {"summary": "This method failed its comparison with measurements on such contacts. Against 47 published barriers of cleanly laid contacts on III–V crystals, nearly all pure metals and two on an antimony-covered face, it was 0.30 eV off (root mean square), and 0.19 eV too low on average. The difference between two contacts on one crystal was 0.22 eV off, which is worse than the 0.17 eV of predicting none, though the difference between two semiconductors under one metal did beat that. These compounds, the ordered alloys and interface energies are unchecked. So these values are this method's, and aren't known to be a real contact's.", "properties": {}}, "notes": ["arsenic's chemical potential is against its layers as r²SCAN relaxed them, which lie much further apart than in grey arsenic", "every interface is clean and at 0 K; the search lets the outer 3 to 4 Å of each crystal mix, which for a reactive metal can take up most or all of the contact, as that may be only 11 Å thick", "the search is short and can miss the lowest arrangement, and the barriers have no image lowering or band bending", "the k-mesh is shifted to leave out the zone's centre, so states at a band's very edge aren't sampled; a negative barrier means that the Fermi level lies in the band, and its size is rough", "VASP supplied the band edges' small steps from the k-mesh to the true extrema, and the spin–orbit shift"], "electron_barrier_eV": 0.34, "hole_barrier_eV": 0.89, "hse06_band_gap_eV": 1.23, "interface_energy_J_per_m2": 2.14, "interface_energy_with_no_reservoir_J_per_m2": 2.43, "values_are": "means over the cells", "cells_without_a_result": 0, "barrier_standard_error_eV": 0.1, "barrier_standard_error_is": "from the 0.14 eV by which such a contact's cells usually scatter", "chemical_potentials_against_the_elements_eV": {"Ga": -0.45, "As": -0.45, "V": -0.92, "B": -0.92}, "cells": [{"contact_face": "(010)", "contact_strains_percent": [-0.8, -4.1], "area_angstrom2": 68.2, "formula": "As42B64Ga42V66", "electron_barrier_eV": 0.27, "hole_barrier_eV": 0.96, "interface_energy_J_per_m2": 2.14, "k_mesh": [6, 2, 1], "largest_force_eV_per_angstrom": 0.11, "relaxation_settled": true, "thickest_mixed_layer_angstrom": 0.0, "contact_atoms": 130, "contact_atoms_over_3.6_angstrom_from_the_semiconductors": 100, "structure_from_the_learned_potential": {"lattice_angstrom": [[0.0, 5.671, 0.0], [-12.029, 0.0, 0.0], [-3.484, 1.378, 44.546]], "species": ["V", "V", "V", "V", "V", "V", "V", "V", "B", "B", "B", "B", "B", "B", "B", "B", "B", "B", "B", "B", "B", "B", "B", "B", "V", "V", "V", "V", "V", "V", "V", "V", "Ga", "Ga", "V", "Ga", "As", "As", "As", "As", "As", "As", "Ga", "Ga", "Ga", "Ga", "Ga", "Ga", "As", "As", "As", "Ga", "As", "Ga", "As", "Ga", "As", "Ga", "As", "Ga", "As", "Ga", "As", "Ga", "As", "Ga", "As", "Ga", "As", "Ga", "As", "Ga", "As", "Ga", "As", "Ga", "As", "Ga", "As", "Ga", "As", "Ga", "As", "Ga", "As", "Ga", "As", "Ga", "As", "Ga", "As", "Ga", "As", "As", "As", "As", "Ga", "Ga", "Ga", "Ga", "Ga", "Ga", "As", "As", "As", "Ga", "Ga", "Ga", "As", "As", "As", "As", "As", "As", "Ga", "Ga", "V", "Ga", "V", "V", "V", "V", "V", "V", "V", "V", "B", "B", "B", "B", "B", "B", "B", "B", "B", "B", "B", "B", "B", "B", "B", "B", "V", "V", "V", "V", "V", "V", "V", "V", "V", "V", "V", "V", "V", "V", "V", "V", "B", "B", "B", "B", "B", "B", "B", "B", "B", "B", "B", "B", "B", "B", "B", "B", "V", "V", "V", "V", "V", "V", "V", "V", "V", "V", "V", "V", "V", "V", "V", "V", "B", "B", "B", "B", "B", "B", "B", "B", "B", "B", "B", "B", "B", "B", "B", "B", "V", "V", "V", "V", "V", "V", "V", "V"], "cartesian_positions_angstrom": [[-5.495, 4.792, -16.424], [-8.507, 4.791, -16.427], [-2.491, 4.791, -16.423], [-11.509, 4.791, -16.428], [-8.504, 1.957, -16.418], [-11.512, 1.957, -16.418], [-5.491, 1.957, -16.381], [-2.494, 1.957, -16.381], [-6.999, 0.544, -15.718], [-0.987, 0.543, -15.717], [-10.008, 0.534, -15.722], [-7.001, 3.369, -15.716], [-0.985, 3.368, -15.714], [-10.008, 3.375, -15.714], [-3.993, 0.548, -15.685], [-3.993, 3.361, -15.684], [-7.002, 4.792, -14.82], [-0.982, 4.791, -14.818], [-3.993, 4.79, -14.803], [-10.007, 1.949, -14.761], [-6.998, 1.958, -14.755], [-0.987, 1.958, -14.754], [-10.007, 4.793, -14.737], [-3.992, 1.955, -14.653], [-11.524, 0.533, -14.035], [-8.489, 0.533, -14.036], [-8.504, 3.381, -14.013], [-11.51, 3.38, -14.012], [-2.486, 0.484, -13.958], [-5.502, 0.484, -13.958], [-5.506, 3.429, -13.956], [-2.481, 3.428, -13.954], [-6.965, 1.972, -12.379], [-1.019, 1.97, -12.382], [-3.985, 1.899, -12.37], [-10.004, 2.066, -12.339], [-3.997, 4.749, -12.323], [-0.648, 4.796, -12.307], [-7.339, 4.8, -12.304], [-2.038, 1.582, -10.058], [-5.978, 1.578, -10.054], [-10.021, 1.219, -10.038], [-4.007, 5.734, -10.009], [-0.143, 5.629, -9.956], [-7.872, 5.629, -9.952], [-10.023, 2.754, -8.078], [-2.013, 2.872, -7.976], [-6.002, 2.872, -7.976], [-4.007, 4.291, -8.033], [-12.025, 4.204, -8.006], [-8.02, 4.202, -8.005], [0.0, 0.0, -6.015], [-2.005, 1.418, -6.015], [-8.019, 0.0, -6.015], [-10.024, 1.418, -6.015], [-4.01, 0.0, -6.015], [-6.015, 1.418, -6.015], [-10.024, 2.835, -4.01], [0.0, 4.253, -4.01], [-6.015, 2.835, -4.01], [-8.019, 4.253, -4.01], [-2.005, 2.835, -4.01], [-4.01, 4.253, -4.01], [-8.019, 0.0, -2.005], [-10.024, 1.418, -2.005], [-4.01, 0.0, -2.005], [-6.015, 1.418, -2.005], [0.0, 0.0, -2.005], [-2.005, 1.418, -2.005], [-6.015, 2.835, 0.0], [-8.019, 4.253, 0.0], [-2.005, 2.835, 0.0], [-4.01, 4.253, 0.0], [-10.024, 2.835, 0.0], [-12.029, 4.253, 0.0], [-4.01, 0.0, 2.005], [-6.015, 1.418, 2.005], [0.0, 0.0, 2.005], [-2.005, 1.418, 2.005], [-8.019, 0.0, 2.005], [-10.024, 1.418, 2.005], [-2.005, 2.835, 4.01], [-4.01, 4.253, 4.01], [-10.024, 2.835, 4.01], [-12.029, 4.253, 4.01], [-6.015, 2.835, 4.01], [-8.019, 4.253, 4.01], [0.0, 0.0, 6.015], [-2.005, 1.418, 6.015], [-8.019, 0.0, 6.015], [-10.024, 1.418, 6.015], [-4.01, 0.0, 6.015], [-6.015, 1.418, 6.015], [-8.019, 4.243, 8.025], [-4.01, 4.244, 8.027], [-12.032, 4.25, 8.037], [-6.015, 2.853, 7.991], [-10.039, 2.827, 8.012], [-1.994, 2.824, 8.013], [-8.006, 5.707, 9.985], [-4.027, 5.704, 9.99], [-12.032, 5.588, 10.1], [-10.03, 1.357, 10.004], [-2.005, 1.361, 10.01], [-6.015, 1.461, 10.023], [-9.885, 2.779, 11.949], [-2.15, 2.791, 11.955], [-6.016, 2.886, 12.012], [-12.028, 4.041, 12.045], [-7.991, 4.394, 12.057], [-4.051, 4.411, 12.08], [-9.331, 1.922, 14.286], [-2.624, 1.924, 14.295], [-5.98, 1.878, 14.313], [-11.974, 4.854, 14.351], [-8.939, 4.776, 14.374], [-5.952, 4.7, 14.366], [-2.995, 4.771, 14.391], [-4.467, 0.557, 15.954], [-7.485, 0.559, 15.956], [-4.467, 3.279, 15.956], [-7.483, 3.279, 15.957], [-1.466, 0.511, 16.012], [-10.482, 0.511, 16.013], [-1.478, 3.33, 16.032], [-10.469, 3.328, 16.032], [-5.975, 4.752, 16.652], [-11.988, 1.92, 16.734], [-8.978, 4.755, 16.754], [-11.989, 4.747, 16.759], [-2.971, 4.755, 16.756], [-5.976, 1.916, 16.807], [-2.966, 1.918, 16.82], [-8.982, 1.917, 16.823], [-5.974, 0.487, 17.684], [-5.974, 3.346, 17.685], [-11.988, 0.502, 17.712], [-11.988, 3.332, 17.718], [-2.966, 0.495, 17.715], [-8.981, 0.494, 17.716], [-2.968, 3.341, 17.717], [-8.979, 3.342, 17.718], [-4.476, 4.753, 18.382], [-7.473, 4.753, 18.382], [-1.462, 4.753, 18.417], [-10.485, 4.753, 18.418], [-1.46, 1.917, 18.427], [-10.487, 1.917, 18.428], [-4.472, 1.917, 18.423], [-7.476, 1.917, 18.425], [-5.974, 3.337, 20.054], [-2.968, 3.336, 20.065], [-11.988, 3.334, 20.069], [-8.98, 3.336, 20.066], [-5.974, 0.496, 20.054], [-2.968, 0.498, 20.065], [-11.988, 0.5, 20.068], [-8.979, 0.498, 20.066], [-4.473, 1.916, 20.751], [-1.464, 1.916, 20.757], [-10.483, 1.916, 20.758], [-7.475, 1.916, 20.753], [-4.472, 4.751, 20.745], [-1.463, 4.751, 20.754], [-10.484, 4.751, 20.755], [-7.477, 4.751, 20.746], [-4.473, 3.335, 21.756], [-1.464, 3.334, 21.762], [-10.483, 3.334, 21.763], [-7.476, 3.335, 21.757], [-4.473, 0.497, 21.756], [-1.464, 0.498, 21.761], [-10.483, 0.498, 21.763], [-7.475, 0.497, 21.757], [-2.969, 1.917, 22.446], [-11.988, 1.917, 22.45], [-8.978, 1.917, 22.449], [-5.974, 1.917, 22.447], [-2.969, 4.752, 22.447], [-11.988, 4.752, 22.45], [-8.978, 4.752, 22.45], [-5.974, 4.752, 22.448], [-4.473, 3.334, 24.096], [-1.464, 3.334, 24.095], [-10.482, 3.334, 24.098], [-7.477, 3.334, 24.098], [-4.473, 0.499, 24.096], [-1.464, 0.499, 24.095], [-10.482, 0.499, 24.099], [-7.477, 0.499, 24.099], [-2.968, 1.916, 24.783], [-11.988, 1.916, 24.784], [-8.978, 1.916, 24.789], [-5.976, 1.916, 24.789], [-2.968, 4.75, 24.783], [-11.988, 4.75, 24.784], [-8.978, 4.75, 24.789], [-5.976, 4.749, 24.789], [-2.967, 3.333, 25.791], [-11.988, 3.334, 25.791], [-8.979, 3.333, 25.8], [-5.975, 3.333, 25.8], [-2.968, 0.498, 25.787], [-11.987, 0.498, 25.788], [-8.978, 0.498, 25.794], [-5.976, 0.498, 25.794], [-1.463, 1.916, 26.476], [-10.483, 1.918, 26.48], [-7.477, 1.919, 26.492], [-4.471, 1.917, 26.48], [-1.463, 4.752, 26.476], [-10.482, 4.751, 26.479], [-7.477, 4.749, 26.492], [-4.472, 4.75, 26.48]]}, "structure_relaxed_in_r2scan": {"lattice_angstrom": [[0.0, 5.671, 0.0], [-12.029, 0.0, 0.0], [-3.479, 1.374, 44.523]], "species": ["V", "V", "V", "V", "V", "V", "V", "V", "B", "B", "B", "B", "B", "B", "B", "B", "B", "B", "B", "B", "B", "B", "B", "B", "V", "V", "V", "V", "V", "V", "V", "V", "Ga", "Ga", "V", "Ga", "As", "As", "As", "As", "As", "As", "Ga", "Ga", "Ga", "Ga", "Ga", "Ga", "As", "As", "As", "Ga", "As", "Ga", "As", "Ga", "As", "Ga", "As", "Ga", "As", "Ga", "As", "Ga", "As", "Ga", "As", "Ga", "As", "Ga", "As", "Ga", "As", "Ga", "As", "Ga", "As", "Ga", "As", "Ga", "As", "Ga", "As", "Ga", "As", "Ga", "As", "Ga", "As", "Ga", "As", "Ga", "As", "As", "As", "As", "Ga", "Ga", "Ga", "Ga", "Ga", "Ga", "As", "As", "As", "Ga", "Ga", "Ga", "As", "As", "As", "As", "As", "As", "Ga", "Ga", "V", "Ga", "V", "V", "V", "V", "V", "V", "V", "V", "B", "B", "B", "B", "B", "B", "B", "B", "B", "B", "B", "B", "B", "B", "B", "B", "V", "V", "V", "V", "V", "V", "V", "V", "V", "V", "V", "V", "V", "V", "V", "V", "B", "B", "B", "B", "B", "B", "B", "B", "B", "B", "B", "B", "B", "B", "B", "B", "V", "V", "V", "V", "V", "V", "V", "V", "V", "V", "V", "V", "V", "V", "V", "V", "B", "B", "B", "B", "B", "B", "B", "B", "B", "B", "B", "B", "B", "B", "B", "B", "V", "V", "V", "V", "V", "V", "V", "V"], "cartesian_positions_angstrom": [[-5.497, 4.799, -16.407], [-8.513, 4.8, -16.422], [-2.5, 4.799, -16.408], [-11.512, 4.8, -16.424], [-8.512, 1.966, -16.411], [-11.514, 1.966, -16.412], [-5.499, 1.962, -16.379], [-2.498, 1.962, -16.379], [-7.014, 0.553, -15.699], [-0.982, 0.554, -15.7], [-10.013, 0.545, -15.722], [-7.011, 3.374, -15.703], [-0.985, 3.374, -15.704], [-10.012, 3.386, -15.723], [-3.998, 0.557, -15.688], [-3.998, 3.368, -15.689], [-7.016, 4.796, -14.796], [-0.981, 4.796, -14.798], [-3.997, 4.798, -14.794], [-10.013, 1.966, -14.764], [-7.01, 1.966, -14.73], [-0.987, 1.966, -14.73], [-10.013, 4.801, -14.74], [-3.998, 1.962, -14.657], [-11.498, 0.545, -14.024], [-8.529, 0.544, -14.022], [-8.533, 3.391, -14.009], [-11.494, 3.392, -14.011], [-2.492, 0.496, -13.951], [-5.505, 0.496, -13.952], [-5.495, 3.428, -13.959], [-2.502, 3.429, -13.96], [-6.958, 2.002, -12.354], [-1.042, 2.002, -12.355], [-3.997, 1.923, -12.348], [-10.015, 2.019, -12.359], [-4.001, 4.772, -12.325], [-0.681, 4.801, -12.333], [-7.321, 4.802, -12.329], [-2.022, 1.554, -10.052], [-5.991, 1.552, -10.047], [-10.02, 1.231, -10.033], [-4.007, 5.706, -10.01], [-0.12, 5.608, -9.975], [-7.893, 5.609, -9.973], [-10.023, 2.741, -8.086], [-2.008, 2.873, -7.992], [-6.008, 2.874, -7.991], [-4.008, 4.289, -8.018], [-12.015, 4.203, -8.0], [-8.031, 4.202, -8.0], [0.0, 0.0, -6.015], [-2.005, 1.418, -6.015], [-8.019, 0.0, -6.015], [-10.024, 1.418, -6.015], [-4.01, 0.0, -6.015], [-6.015, 1.418, -6.015], [-10.024, 2.835, -4.01], [0.0, 4.253, -4.01], [-6.015, 2.835, -4.01], [-8.019, 4.253, -4.01], [-2.005, 2.835, -4.01], [-4.01, 4.253, -4.01], [-8.019, 0.0, -2.005], [-10.024, 1.418, -2.005], [-4.01, 0.0, -2.005], [-6.015, 1.418, -2.005], [0.0, 0.0, -2.005], [-2.005, 1.418, -2.005], [-6.015, 2.835, 0.0], [-8.019, 4.253, 0.0], [-2.005, 2.835, 0.0], [-4.01, 4.253, 0.0], [-10.024, 2.835, 0.0], [-12.029, 4.253, 0.0], [-4.01, 0.0, 2.005], [-6.015, 1.418, 2.005], [0.0, 0.0, 2.005], [-2.005, 1.418, 2.005], [-8.019, 0.0, 2.005], [-10.024, 1.418, 2.005], [-2.005, 2.835, 4.01], [-4.01, 4.253, 4.01], [-10.024, 2.835, 4.01], [-12.029, 4.253, 4.01], [-6.015, 2.835, 4.01], [-8.019, 4.253, 4.01], [0.0, 0.0, 6.015], [-2.005, 1.418, 6.015], [-8.019, 0.0, 6.015], [-10.024, 1.418, 6.015], [-4.01, 0.0, 6.015], [-6.015, 1.418, 6.015], [-8.016, 4.245, 8.02], [-4.004, 4.248, 8.024], [-12.026, 4.248, 8.019], [-6.009, 2.853, 7.998], [-10.032, 2.823, 8.027], [-1.99, 2.822, 8.028], [-7.997, 5.698, 9.999], [-4.013, 5.699, 10.007], [-12.021, 5.564, 10.097], [-10.026, 1.35, 10.008], [-1.985, 1.352, 10.012], [-6.005, 1.455, 10.009], [-9.883, 2.755, 11.981], [-2.111, 2.758, 11.987], [-6.0, 2.848, 12.018], [-12.008, 4.049, 12.04], [-7.979, 4.368, 12.054], [-4.019, 4.374, 12.069], [-9.309, 1.936, 14.336], [-2.664, 1.938, 14.344], [-5.984, 1.9, 14.332], [-11.998, 4.824, 14.369], [-8.939, 4.801, 14.368], [-5.974, 4.725, 14.357], [-3.018, 4.803, 14.364], [-4.479, 0.555, 15.972], [-7.474, 0.554, 15.974], [-4.472, 3.291, 15.961], [-7.482, 3.291, 15.964], [-1.44, 0.519, 16.022], [-10.51, 0.517, 16.022], [-1.443, 3.342, 16.035], [-10.507, 3.344, 16.034], [-5.977, 4.758, 16.669], [-11.989, 1.928, 16.754], [-8.987, 4.762, 16.743], [-11.989, 4.763, 16.778], [-2.964, 4.762, 16.741], [-5.975, 1.922, 16.807], [-2.958, 1.922, 16.81], [-8.992, 1.921, 16.808], [-5.975, 0.493, 17.702], [-5.974, 3.352, 17.699], [-11.989, 0.512, 17.736], [-11.99, 3.341, 17.736], [-2.962, 0.499, 17.716], [-8.989, 0.499, 17.716], [-2.959, 3.349, 17.711], [-8.992, 3.348, 17.711], [-4.475, 4.757, 18.392], [-7.476, 4.757, 18.392], [-1.461, 4.762, 18.424], [-10.489, 4.761, 18.426], [-1.46, 1.923, 18.436], [-10.49, 1.924, 18.437], [-4.476, 1.923, 18.421], [-7.474, 1.923, 18.42], [-5.974, 3.342, 20.06], [-2.97, 3.342, 20.068], [-11.988, 3.342, 20.078], [-8.978, 3.341, 20.07], [-5.975, 0.502, 20.06], [-2.972, 0.504, 20.066], [-11.988, 0.506, 20.08], [-8.976, 0.503, 20.068], [-4.471, 1.922, 20.748], [-1.466, 1.922, 20.756], [-10.482, 1.922, 20.756], [-7.477, 1.921, 20.749], [-4.472, 4.757, 20.743], [-1.463, 4.758, 20.753], [-10.484, 4.757, 20.754], [-7.476, 4.757, 20.744], [-4.474, 3.34, 21.757], [-1.466, 3.34, 21.762], [-10.481, 3.34, 21.764], [-7.475, 3.34, 21.757], [-4.474, 0.503, 21.756], [-1.466, 0.504, 21.762], [-10.481, 0.504, 21.763], [-7.475, 0.503, 21.758], [-2.969, 1.921, 22.444], [-11.988, 1.922, 22.446], [-8.979, 1.921, 22.447], [-5.974, 1.921, 22.443], [-2.97, 4.757, 22.44], [-11.988, 4.757, 22.45], [-8.978, 4.757, 22.443], [-5.974, 4.757, 22.446], [-4.473, 3.338, 24.094], [-1.463, 3.339, 24.088], [-10.481, 3.338, 24.098], [-7.477, 3.338, 24.091], [-4.472, 0.503, 24.091], [-1.463, 0.503, 24.092], [-10.482, 0.503, 24.093], [-7.476, 0.503, 24.095], [-2.97, 1.921, 24.775], [-11.985, 1.92, 24.776], [-8.977, 1.921, 24.782], [-5.976, 1.921, 24.779], [-2.97, 4.756, 24.774], [-11.985, 4.756, 24.776], [-8.977, 4.755, 24.781], [-5.976, 4.755, 24.78], [-2.967, 3.338, 25.783], [-11.988, 3.337, 25.784], [-8.978, 3.338, 25.794], [-5.975, 3.337, 25.793], [-2.969, 0.503, 25.781], [-11.985, 0.503, 25.782], [-8.98, 0.502, 25.789], [-5.974, 0.502, 25.788], [-1.464, 1.922, 26.46], [-10.48, 1.922, 26.47], [-7.476, 1.922, 26.477], [-4.474, 1.921, 26.468], [-1.464, 4.756, 26.456], [-10.48, 4.754, 26.47], [-7.476, 4.752, 26.476], [-4.474, 4.754, 26.468]]}}, {"contact_face": "(010)", "contact_strains_percent": [1.7, -6.4], "area_angstrom2": 68.2, "formula": "As42B64Ga43V67", "electron_barrier_eV": 0.41, "hole_barrier_eV": 0.82, "interface_energy_J_per_m2": 2.13, "rough_electron_barriers_at_the_semiconductors_upper_and_lower_faces_from_the_field_in_its_middle_eV": [0.26, 0.56], "k_mesh": [6, 2, 1], "largest_force_eV_per_angstrom": 0.16, "relaxation_settled": true, "thickest_mixed_layer_angstrom": 0.0, "contact_atoms": 131, "contact_atoms_over_3.6_angstrom_from_the_semiconductors": 96, "structure_from_the_learned_potential": {"lattice_angstrom": [[0.0, 5.671, 0.0], [-12.029, 0.0, 0.0], [4.087, -1.315, 44.739]], "species": ["V", "V", "V", "V", "V", "V", "V", "V", "B", "B", "B", "B", "B", "B", "B", "B", "B", "B", "B", "B", "B", "B", "B", "B", "V", "V", "V", "V", "V", "V", "V", "V", "Ga", "As", "V", "As", "As", "Ga", "Ga", "Ga", "As", "Ga", "Ga", "As", "Ga", "As", "As", "As", "As", "Ga", "Ga", "Ga", "Ga", "Ga", "Ga", "As", "As", "As", "Ga", "As", "Ga", "As", "Ga", "As", "Ga", "As", "Ga", "As", "Ga", "As", "Ga", "As", "Ga", "As", "Ga", "As", "Ga", "As", "Ga", "As", "Ga", "As", "Ga", "As", "Ga", "As", "Ga", "As", "Ga", "As", "Ga", "As", "Ga", "As", "Ga", "As", "Ga", "As", "Ga", "As", "As", "As", "As", "Ga", "Ga", "Ga", "Ga", "Ga", "Ga", "As", "As", "As", "As", "As", "As", "Ga", "Ga", "V", "V", "Ga", "V", "V", "V", "V", "V", "V", "V", "V", "B", "B", "B", "B", "B", "B", "B", "B", "B", "B", "B", "B", "B", "B", "B", "B", "V", "V", "V", "V", "V", "V", "V", "V", "V", "V", "V", "V", "V", "V", "V", "V", "B", "B", "B", "B", "B", "B", "B", "B", "B", "B", "B", "B", "B", "B", "B", "B", "V", "V", "V", "V", "V", "V", "V", "V", "V", "V", "V", "V", "V", "V", "V", "V", "B", "B", "B", "B", "B", "B", "B", "B", "B", "B", "B", "B", "B", "B", "B", "B", "V", "V", "V", "V", "V", "V", "V", "V"], "cartesian_positions_angstrom": [[-2.148, 0.54, -18.551], [-2.148, 3.384, -18.55], [-11.173, 3.379, -18.543], [-11.173, 0.544, -18.541], [-8.164, 0.538, -18.529], [-8.164, 3.378, -18.528], [-5.154, 0.534, -18.525], [-5.154, 3.386, -18.525], [-3.647, 1.961, -17.836], [-9.672, 4.794, -17.816], [-0.639, 1.963, -17.822], [-6.666, 1.957, -17.807], [-0.651, 4.8, -17.805], [-9.674, 1.959, -17.799], [-6.654, 4.793, -17.772], [-3.651, 4.797, -17.771], [-2.14, 1.965, -16.933], [-5.152, 1.958, -16.922], [-8.172, 1.954, -16.875], [-11.191, 4.796, -16.88], [-2.15, 4.798, -16.883], [-11.176, 1.963, -16.865], [-8.164, 4.792, -16.855], [-5.136, 4.795, -16.777], [-9.692, 0.511, -16.11], [-9.693, 3.4, -16.109], [-0.656, 3.374, -16.102], [-0.66, 0.562, -16.093], [-6.635, 3.352, -16.074], [-6.636, 0.558, -16.07], [-3.653, 3.321, -16.065], [-3.645, 0.601, -16.058], [-2.214, 4.813, -14.517], [-8.273, 1.951, -14.536], [-5.002, 4.797, -14.504], [-5.24, 1.928, -14.379], [-1.968, 2.0, -14.368], [-8.097, 4.817, -14.378], [-11.259, 4.824, -14.348], [-11.055, 1.92, -14.26], [-3.997, 4.422, -12.114], [-5.915, 2.877, -11.986], [-10.198, 2.663, -11.994], [-8.096, 4.079, -12.018], [-1.989, 2.962, -11.968], [-11.978, 4.35, -11.961], [-6.014, 1.382, -10.06], [-2.003, 1.452, -10.032], [-10.01, 1.375, -9.965], [-8.026, 5.622, -10.082], [-3.994, 5.693, -10.018], [-0.001, 5.716, -9.962], [-6.019, 2.819, -8.036], [-2.011, 2.844, -8.007], [-10.008, 2.85, -8.005], [-8.003, 4.256, -8.036], [-4.015, 4.252, -8.032], [-0.006, 4.245, -8.009], [0.0, 0.0, -6.015], [-2.005, 1.418, -6.015], [-8.019, 0.0, -6.015], [-10.024, 1.418, -6.015], [-4.01, 0.0, -6.015], [-6.015, 1.418, -6.015], [-10.024, 2.835, -4.01], [0.0, 4.253, -4.01], [-6.015, 2.835, -4.01], [-8.019, 4.253, -4.01], [-2.005, 2.835, -4.01], [-4.01, 4.253, -4.01], [-8.019, 0.0, -2.005], [-10.024, 1.418, -2.005], [-4.01, 0.0, -2.005], [-6.015, 1.418, -2.005], [0.0, 0.0, -2.005], [-2.005, 1.418, -2.005], [-6.015, 2.835, 0.0], [-8.019, 4.253, 0.0], [-2.005, 2.835, 0.0], [-4.01, 4.253, 0.0], [-10.024, 2.835, 0.0], [-12.029, 4.253, 0.0], [-4.01, 0.0, 2.005], [-6.015, 1.418, 2.005], [0.0, 0.0, 2.005], [-2.005, 1.418, 2.005], [-8.019, 0.0, 2.005], [-10.024, 1.418, 2.005], [-2.005, 2.835, 4.01], [-4.01, 4.253, 4.01], [-10.024, 2.835, 4.01], [-12.029, 4.253, 4.01], [-6.015, 2.835, 4.01], [-8.019, 4.253, 4.01], [0.0, 0.0, 6.015], [-2.005, 1.418, 6.015], [-8.019, 0.0, 6.015], [-10.024, 1.418, 6.015], [-4.01, 0.0, 6.015], [-6.015, 1.418, 6.015], [-4.01, 4.2, 8.006], [-12.035, 4.287, 8.039], [-8.021, 4.241, 8.045], [-10.044, 2.877, 7.979], [-1.996, 2.861, 7.981], [-6.006, 2.796, 8.044], [-8.168, 5.762, 9.948], [-3.941, 5.537, 10.007], [-12.008, 5.777, 9.98], [-2.049, 1.462, 9.973], [-5.999, 1.289, 10.081], [-10.098, 1.656, 10.083], [-2.928, 4.865, 12.293], [-8.267, 4.884, 12.323], [-11.64, 4.856, 12.334], [-5.608, 2.161, 12.354], [-2.467, 2.076, 12.347], [-11.449, 2.017, 12.416], [-5.579, 5.027, 12.473], [-8.622, 2.043, 12.47], [-10.08, 3.532, 13.979], [-1.069, 3.526, 13.986], [-1.073, 0.586, 13.986], [-10.089, 0.581, 13.991], [-4.098, 0.664, 14.015], [-4.095, 3.465, 14.023], [-7.089, 3.471, 14.041], [-7.08, 0.664, 14.053], [-11.588, 2.058, 14.687], [-5.583, 4.898, 14.756], [-2.57, 2.065, 14.789], [-8.595, 2.066, 14.824], [-5.589, 2.069, 14.834], [-2.585, 4.893, 14.839], [-8.576, 4.898, 14.859], [-11.597, 4.892, 14.856], [-1.064, 2.06, 15.682], [-10.1, 2.062, 15.691], [-4.082, 4.9, 15.736], [-4.072, 2.067, 15.75], [-7.08, 4.9, 15.753], [-1.078, 4.895, 15.75], [-7.093, 2.07, 15.764], [-10.089, 4.894, 15.762], [-11.595, 0.652, 16.453], [-11.596, 3.468, 16.454], [-5.577, 0.647, 16.472], [-2.569, 0.65, 16.468], [-5.578, 3.486, 16.474], [-2.569, 3.476, 16.471], [-8.594, 0.649, 16.483], [-8.594, 3.479, 16.485], [-4.077, 2.064, 18.105], [-4.076, 4.898, 18.103], [-7.085, 2.064, 18.11], [-7.084, 4.899, 18.108], [-10.097, 2.062, 18.097], [-10.096, 4.897, 18.105], [-1.068, 2.062, 18.092], [-1.069, 4.897, 18.099], [-5.581, 0.645, 18.813], [-5.581, 3.48, 18.814], [-8.591, 0.645, 18.814], [-8.591, 3.48, 18.815], [-11.598, 0.645, 18.806], [-11.598, 3.478, 18.807], [-2.573, 0.645, 18.81], [-2.573, 3.479, 18.811], [-4.077, 0.645, 19.81], [-4.077, 3.481, 19.81], [-7.085, 0.646, 19.812], [-7.085, 3.481, 19.812], [-10.094, 0.646, 19.807], [-10.095, 3.479, 19.808], [-1.071, 0.646, 19.805], [-1.071, 3.479, 19.805], [-5.578, 4.899, 20.518], [-5.578, 2.063, 20.518], [-8.589, 4.898, 20.516], [-8.588, 2.063, 20.516], [-11.597, 4.898, 20.514], [-11.597, 2.062, 20.515], [-2.571, 4.898, 20.516], [-2.572, 2.063, 20.517], [-4.075, 0.645, 22.157], [-4.076, 3.48, 22.157], [-7.083, 0.645, 22.154], [-7.083, 3.481, 22.153], [-10.094, 0.645, 22.152], [-10.094, 3.48, 22.151], [-1.071, 0.645, 22.156], [-1.071, 3.48, 22.155], [-5.58, 4.898, 22.864], [-5.58, 2.062, 22.864], [-8.589, 4.898, 22.858], [-8.589, 2.063, 22.858], [-11.598, 4.896, 22.862], [-11.597, 2.064, 22.862], [-2.574, 4.896, 22.868], [-2.574, 2.063, 22.868], [-4.076, 4.897, 23.864], [-4.076, 2.063, 23.864], [-7.084, 4.898, 23.857], [-7.084, 2.063, 23.857], [-10.093, 4.898, 23.855], [-10.093, 2.064, 23.855], [-1.071, 4.897, 23.864], [-1.071, 2.064, 23.864], [-5.579, 3.48, 24.568], [-5.579, 0.645, 24.569], [-8.588, 3.481, 24.562], [-8.587, 0.646, 24.56], [-11.596, 3.481, 24.571], [-11.596, 0.645, 24.563], [-2.571, 3.48, 24.579], [-2.571, 0.645, 24.574]]}, "structure_relaxed_in_r2scan": {"lattice_angstrom": [[0.0, 5.671, 0.0], [-12.029, 0.0, 0.0], [4.08, -1.313, 44.706]], "species": ["V", "V", "V", "V", "V", "V", "V", "V", "B", "B", "B", "B", "B", "B", "B", "B", "B", "B", "B", "B", "B", "B", "B", "B", "V", "V", "V", "V", "V", "V", "V", "V", "Ga", "As", "V", "As", "As", "Ga", "Ga", "Ga", "As", "Ga", "Ga", "As", "Ga", "As", "As", "As", "As", "Ga", "Ga", "Ga", "Ga", "Ga", "Ga", "As", "As", "As", "Ga", "As", "Ga", "As", "Ga", "As", "Ga", "As", "Ga", "As", "Ga", "As", "Ga", "As", "Ga", "As", "Ga", "As", "Ga", "As", "Ga", "As", "Ga", "As", "Ga", "As", "Ga", "As", "Ga", "As", "Ga", "As", "Ga", "As", "Ga", "As", "Ga", "As", "Ga", "As", "Ga", "As", "As", "As", "As", "Ga", "Ga", "Ga", "Ga", "Ga", "Ga", "As", "As", "As", "As", "As", "As", "Ga", "Ga", "V", "V", "Ga", "V", "V", "V", "V", "V", "V", "V", "V", "B", "B", "B", "B", "B", "B", "B", "B", "B", "B", "B", "B", "B", "B", "B", "B", "V", "V", "V", "V", "V", "V", "V", "V", "V", "V", "V", "V", "V", "V", "V", "V", "B", "B", "B", "B", "B", "B", "B", "B", "B", "B", "B", "B", "B", "B", "B", "B", "V", "V", "V", "V", "V", "V", "V", "V", "V", "V", "V", "V", "V", "V", "V", "V", "B", "B", "B", "B", "B", "B", "B", "B", "B", "B", "B", "B", "B", "B", "B", "B", "V", "V", "V", "V", "V", "V", "V", "V"], "cartesian_positions_angstrom": [[-2.151, 0.538, -18.519], [-2.151, 3.377, -18.515], [-11.169, 3.376, -18.521], [-11.166, 0.536, -18.52], [-8.158, 0.534, -18.507], [-8.156, 3.367, -18.507], [-5.153, 0.525, -18.502], [-5.151, 3.38, -18.5], [-3.65, 1.955, -17.817], [-9.665, 4.783, -17.81], [-0.633, 1.958, -17.828], [-6.66, 1.95, -17.803], [-0.646, 4.796, -17.802], [-9.67, 1.955, -17.81], [-6.659, 4.785, -17.784], [-3.645, 4.792, -17.767], [-2.129, 1.957, -16.917], [-5.154, 1.951, -16.89], [-8.178, 1.947, -16.869], [-11.181, 4.793, -16.849], [-2.145, 4.797, -16.843], [-11.17, 1.957, -16.857], [-8.163, 4.783, -16.842], [-5.151, 4.787, -16.795], [-9.684, 0.514, -16.122], [-9.69, 3.385, -16.104], [-0.632, 3.365, -16.108], [-0.638, 0.566, -16.097], [-6.64, 3.357, -16.07], [-6.636, 0.536, -16.072], [-3.664, 3.331, -16.04], [-3.663, 0.581, -16.036], [-2.204, 4.818, -14.525], [-8.27, 1.91, -14.513], [-5.046, 4.813, -14.521], [-5.264, 1.935, -14.36], [-2.004, 2.001, -14.419], [-8.088, 4.819, -14.365], [-11.223, 4.816, -14.376], [-11.031, 1.89, -14.248], [-4.014, 4.408, -12.111], [-5.947, 2.848, -12.001], [-10.211, 2.654, -12.001], [-8.107, 4.103, -11.999], [-2.008, 2.937, -11.974], [-11.988, 4.357, -11.984], [-6.016, 1.389, -10.035], [-2.002, 1.454, -10.018], [-10.013, 1.381, -9.954], [-8.026, 5.635, -10.079], [-3.996, 5.699, -10.03], [-0.001, 5.71, -9.973], [-6.019, 2.832, -8.03], [-2.014, 2.855, -8.004], [-10.011, 2.852, -8.004], [-8.008, 4.263, -8.029], [-4.015, 4.262, -8.031], [-0.007, 4.25, -8.005], [0.0, 0.0, -6.015], [-2.005, 1.418, -6.015], [-8.019, 0.0, -6.015], [-10.024, 1.418, -6.015], [-4.01, 0.0, -6.015], [-6.015, 1.418, -6.015], [-10.024, 2.835, -4.01], [0.0, 4.253, -4.01], [-6.015, 2.835, -4.01], [-8.019, 4.253, -4.01], [-2.005, 2.835, -4.01], [-4.01, 4.253, -4.01], [-8.019, 0.0, -2.005], [-10.024, 1.418, -2.005], [-4.01, 0.0, -2.005], [-6.015, 1.418, -2.005], [0.0, 0.0, -2.005], [-2.005, 1.418, -2.005], [-6.015, 2.835, 0.0], [-8.019, 4.253, 0.0], [-2.005, 2.835, 0.0], [-4.01, 4.253, 0.0], [-10.024, 2.835, 0.0], [-12.029, 4.253, 0.0], [-4.01, 0.0, 2.005], [-6.015, 1.418, 2.005], [0.0, 0.0, 2.005], [-2.005, 1.418, 2.005], [-8.019, 0.0, 2.005], [-10.024, 1.418, 2.005], [-2.005, 2.835, 4.01], [-4.01, 4.253, 4.01], [-10.024, 2.835, 4.01], [-12.029, 4.253, 4.01], [-6.015, 2.835, 4.01], [-8.019, 4.253, 4.01], [0.0, 0.0, 6.015], [-2.005, 1.418, 6.015], [-8.019, 0.0, 6.015], [-10.024, 1.418, 6.015], [-4.01, 0.0, 6.015], [-6.015, 1.418, 6.015], [-3.997, 4.206, 7.987], [-12.01, 4.291, 8.027], [-8.003, 4.235, 8.025], [-10.022, 2.865, 8.007], [-1.974, 2.867, 7.994], [-5.991, 2.798, 8.036], [-8.118, 5.7, 9.973], [-3.943, 5.582, 9.975], [-12.0, 5.715, 10.029], [-2.013, 1.474, 9.984], [-5.99, 1.312, 10.044], [-10.039, 1.622, 10.117], [-2.968, 4.86, 12.225], [-8.344, 4.898, 12.365], [-11.694, 4.854, 12.364], [-5.637, 2.13, 12.349], [-2.503, 2.094, 12.363], [-11.513, 2.042, 12.432], [-5.596, 4.987, 12.485], [-8.65, 2.072, 12.464], [-10.11, 3.518, 13.99], [-1.05, 3.493, 14.027], [-1.067, 0.599, 14.01], [-10.105, 0.591, 13.994], [-4.114, 0.645, 14.012], [-4.118, 3.477, 14.016], [-7.077, 3.486, 14.044], [-7.082, 0.65, 14.059], [-11.604, 2.05, 14.722], [-5.593, 4.897, 14.778], [-2.569, 2.059, 14.781], [-8.609, 2.065, 14.805], [-5.595, 2.062, 14.814], [-2.589, 4.886, 14.818], [-8.581, 4.892, 14.86], [-11.598, 4.89, 14.853], [-1.076, 2.051, 15.718], [-10.104, 2.057, 15.712], [-4.084, 4.896, 15.748], [-4.08, 2.061, 15.744], [-7.087, 4.898, 15.771], [-1.079, 4.889, 15.762], [-7.096, 2.069, 15.764], [-10.098, 4.891, 15.77], [-11.598, 0.647, 16.459], [-11.601, 3.462, 16.459], [-5.585, 0.644, 16.467], [-2.58, 0.642, 16.456], [-5.583, 3.483, 16.465], [-2.578, 3.469, 16.459], [-8.602, 0.647, 16.467], [-8.602, 3.474, 16.472], [-4.08, 2.058, 18.101], [-4.082, 4.893, 18.099], [-7.091, 2.058, 18.106], [-7.086, 4.894, 18.104], [-10.101, 2.057, 18.099], [-10.098, 4.894, 18.103], [-1.075, 2.057, 18.091], [-1.076, 4.893, 18.094], [-5.585, 0.642, 18.808], [-5.585, 3.475, 18.808], [-8.593, 0.642, 18.808], [-8.594, 3.475, 18.809], [-11.602, 0.641, 18.806], [-11.601, 3.474, 18.806], [-2.578, 0.64, 18.805], [-2.578, 3.475, 18.806], [-4.081, 0.641, 19.804], [-4.081, 3.476, 19.804], [-7.09, 0.642, 19.805], [-7.09, 3.476, 19.804], [-10.098, 0.642, 19.803], [-10.099, 3.475, 19.804], [-1.075, 0.64, 19.801], [-1.075, 3.475, 19.801], [-5.584, 4.894, 20.51], [-5.585, 2.059, 20.513], [-8.596, 4.894, 20.509], [-8.595, 2.058, 20.51], [-11.602, 4.894, 20.511], [-11.602, 2.058, 20.512], [-2.577, 4.893, 20.511], [-2.578, 2.058, 20.512], [-4.078, 0.641, 22.144], [-4.078, 3.476, 22.143], [-7.088, 0.641, 22.142], [-7.088, 3.476, 22.138], [-10.099, 0.642, 22.142], [-10.099, 3.477, 22.142], [-1.074, 0.641, 22.144], [-1.075, 3.477, 22.144], [-5.583, 4.893, 22.85], [-5.584, 2.06, 22.851], [-8.592, 4.893, 22.848], [-8.593, 2.061, 22.847], [-11.601, 4.894, 22.852], [-11.601, 2.06, 22.852], [-2.577, 4.894, 22.855], [-2.576, 2.058, 22.854], [-4.08, 4.893, 23.852], [-4.08, 2.059, 23.85], [-7.088, 4.893, 23.845], [-7.088, 2.06, 23.844], [-10.095, 4.895, 23.846], [-10.096, 2.059, 23.847], [-1.074, 4.894, 23.852], [-1.074, 2.058, 23.852], [-5.587, 3.476, 24.551], [-5.585, 0.641, 24.548], [-8.594, 3.478, 24.548], [-8.592, 0.642, 24.545], [-11.6, 3.477, 24.554], [-11.596, 0.642, 24.551], [-2.574, 3.476, 24.555], [-2.578, 0.641, 24.556]]}}], "notes_on_the_results": {"notes": ["the search could add or remove atoms at the chemical potentials given, as if from a reservoir, and the interface energy includes what that gained; had the two crystals been their only source, with pure elements left over, the same cells would give 2.43 J/m², or less if those elements reacted in turn", "the calculated gap is 0.2 to 0.4 eV narrower than the measured one"]}, "run_times": ["structure search with the learned potential PET-MAD, 8 runs (120 to 216 atoms): 473 to 955 s each on 16 vCPUs (AMD EPYC, Intel Xeon).", "r²SCAN relaxation in our DFT code, 2 runs (214 to 216 atoms): 277 to 758 s each on 16 vCPUs (AMD EPYC, Intel Xeon).", "r²SCAN single point in our DFT code (214 atoms): 420 s on 60 vCPUs (AMD EPYC).", "r²SCAN single point in our DFT code (216 atoms): 311 s on 60 vCPUs (AMD EPYC)."]}